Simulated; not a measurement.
{"formula": "SrPdGa2Ge", "space_group": "Imm2", "property": "orbital make-up of the electronic states", "method": {"name": "r²SCAN, with Löwdin's projections of the states", "program": "our DFT code", "known_error": "In our tests on 61 crystals, our DFT code and VASP agreed within 0.05 eV on a centre and 1 point on a share nine times in ten, but another choice of orbitals often changes a share by 10 to 60% of itself, and typically moves a centre by 0.1 eV, or by 0.3 for an early metal's d and 0.7 for a metal's p."}, "notes": ["Our DFT code projects the states on free atoms' orbitals, made orthogonal by Löwdin's method, and our own script averages over energy, so counts and shares are approximate.", "A shell's centre is the mean energy of the middle 80% of its filled states, over all its element's atoms, and its marks are the means around their 10% and 90% points. Its count includes its share of the bonds, so a formally empty shell has one too.", "Energies are from the Fermi level, and states are counted down to −12 eV, or −17 for Ga 4s, Ga 4p, Ge 4s and Ge 4p. A shell may have gaps between its marks, so its centre is a mean and needn't be a level. Weight in a distant band can pull a mark far out, and the centre too.", "Densities of states are of both spins, and are converged to about 5%, except beside narrow peaks and in dips. Those at the Fermi level are averaged over about 0.1 eV, so beside a steep edge they take in its tail.", "The rest of the states lies in shells that aren't named, such as most elements' outer s, or in no orbital, as between the atoms. Most metals' empty p shells aren't projected on, so their neighbours' counts and shares take in part of that weight.", "The empty d shell of Sr is projected on for the shares, and not for the counts.", "The d shell of Sr is wide enough to take in part of the neighbours' states, so its weight at the Fermi level can be too high."], "values": {"filled_shells": {"Pd 4d": {"electrons_per_atom": 9.4, "centre_eV": -3.12, "lower_mark_eV": -4.4, "upper_mark_eV": -1.5}, "Ga 4s": {"electrons_per_atom": 1.1, "centre_eV": -6.8, "lower_mark_eV": -10.0, "upper_mark_eV": -1.9}, "Ga 4p": {"electrons_per_atom": 2.3, "centre_eV": -3.32, "lower_mark_eV": -8.3, "upper_mark_eV": -0.6}, "Ge 4s": {"electrons_per_atom": 1.4, "centre_eV": -8.85, "lower_mark_eV": -10.5, "upper_mark_eV": -3.3}, "Ge 4p": {"electrons_per_atom": 3.1, "centre_eV": -2.99, "lower_mark_eV": -6.6, "upper_mark_eV": -0.6}}, "states_at_the_fermi_level_per_eV_per_atom": 0.29, "mean_states_per_eV_per_atom_in_ranges_from_the_fermi_level": {"−1.5 to 0 eV": 0.44, "−0.3 to 0 eV": 0.34, "0 to 0.3 eV": 0.28, "0 to 1.5 eV": 0.25}, "shares_at_the_fermi_level_percent": {"Ga 4p": 32, "Ge 4p": 20, "Sr 4d": 19, "Pd 4d": 16, "Ga 4s": 5, "Ge 4s": 2, "the rest": 6}, "states_at_the_fermi_level_per_eV_per_atom_of_its_element": {"Sr 4d": 0.28, "Pd 4d": 0.23, "Ga 4s": 0.035, "Ga 4p": 0.23, "Ge 4s": 0.03, "Ge 4p": 0.29}}, "structure": {"cell": {"a": 4.227, "b": 4.365, "c": 10.854}, "sites": [["Sr", "2a", 0, 0, 0], ["Pd", "2b", 0, 0.5, 0.2546], ["Ga", "2a", 0, 0, 0.621], ["Ga", "2b", 0, 0.5, 0.7481], ["Ge", "2a", 0, 0, 0.3835]], "relaxed_in": "r²SCAN", "starting_structure": "a calculated one from the Alexandria database"}, "ground_state": {"method": "r²SCAN", "program": "our DFT code", "energy_above_hull_meV_per_atom": 31, "magnetic_order": "none"}, "notes_on_the_results": {"notes": ["Within 1.5 eV of the Fermi level the density of states, per eV and atom and averaged over about 0.1 eV, is highest (0.58) at −0.85 eV. Within 1.5 eV of the Fermi level it is lowest (0.17) at +1.05 eV."]}, "run_times": {"this_property": ["Our DFT code, r²SCAN single point with density of states, 2 runs (5 atoms, 9×9×9 k-mesh, 17×17×17 k-mesh for the density of states): 29 to 53 s each on 16 vCPUs.", "Of these, the runs added for the analysis of the shells (methods run: r²SCAN) used 7.7 vCPU-minutes.", "Of these, the runs added for the analysis of the Fermi level (methods run: r²SCAN) used 14 vCPU-minutes.", "A calculation may also rest on runs that weren't added for it."]}}